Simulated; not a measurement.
{"formula": "Sr2Sb2O7", "space_group": "Imma", "property": "surface energy and band edges", "of": {"face": "(1 1 0)", "terminations": ["O, with O at 0.44 Å and 2 O at 0.99 Å beneath it as cut", "O, with 2 O at 0.55 Å beneath it as cut"]}, "method": {"name": "r²SCAN on a slab", "program": "dft"}, "notes": ["The cut breaks 10.1 Sr–O (2.51 to 2.86 Å) and 6.1 Sb–O (2.01 to 2.03 Å) bonds per nm², for the two new faces together.", "The slab's two sides differ, so its energy and stress are their means, and any pair of numbers is in the order of the terminations.", "The slab is bare and stoichiometric. A learned potential (PET-OMat) chose its cut.", "The values leave out spin–orbit coupling.", "The remaining notes are on the crystal's structure and ground state.", "The gap in r²SCAN is typically 20 to 30% too narrow, by our tests."], "caution": "Some of these results are doubtful; see the notes after them.", "structure": {"cell": {"a": 7.483, "b": 10.4, "c": 7.713}, "sites": [["Sr", "4a", 0, 0, 0], ["Sr", "4c", 0.25, 0.25, 0.25], ["Sb", "4b", 0, 0, 0.5], ["Sb", "4d", 0.25, 0.25, 0.75], ["O", "4e", 0, 0.25, 0.8467], ["O", "8h", 0, 0.0913, 0.2819], ["O", "16j", 0.203, 0.1188, 0.5695]], "relaxed_in": "r²SCAN", "starting_structure": "a calculated one from the Materials Project", "slab": {"atoms": 66, "thickness_A": 18.2, "surface_cell": {"a": 7.48, "b": 7.48, "gamma": 62.1}}}, "values": {"mean_surface_energy_J_per_m2": null, "ionisation_energy_eV": null, "electron_affinity_eV": null}, "ground_state": {"method": "r²SCAN", "program": "dft", "energy_above_hull_meV_per_atom": 0, "magnetic_order": "none"}, "notes_on_the_results": {"notes": ["As cut, the slab has an electric field inside, from a polar cut or from charge that passes between its sides, and it wasn't relaxed. Another termination of this face needn't have one. Such a field tilts a slab's levels, and makes its energy depend on its thickness. So its figures are unreliable, and none is given as a value."], "on_the_method": {"known_error": "None applies, since it gives no value."}}, "run_times": {"this_property": ["The learned potential PET-OMat, first guess at the structure, which DFT may not use (22 atoms): 12 s on 4 vCPUs (Intel Xeon).", "The learned potential PET-OMat, screening and relaxations of candidate slabs, 5 runs (at most 128 atoms): from 87 s (1 face) to 7.5 min (13 faces) on 16 vCPUs, summing to 15 min.", "r²SCAN single point, 28 runs: from 15 s (44 atoms, 24 k-points) to 15 min (132 atoms, 40 k-points, cell with vacuum) on 16 vCPUs (AMD EPYC), summing to 67 min.", "r²SCAN single point, 5 runs (22 atoms): from 14 s (36 k-points) to 28 s (108 k-points) on 4 vCPUs (AMD EPYC), summing to 95 s.", "r²SCAN relaxation in a fixed cell, 4 runs (cell with vacuum): from 54 s (66 atoms, 6 k-points, 6 steps) to 3.2 min (132 atoms, 6 k-points, 6 steps) on 16 vCPUs (AMD EPYC), summing to 8.6 min.", "r²SCAN single point with band energies, 2 runs (cell with vacuum): 3.9 min (110 atoms, 12 k-points, bands at 14 k-points) and 6.4 min (132 atoms, 6 k-points, bands at 17 k-points) on 16 vCPUs (AMD EPYC).", "r²SCAN single point with band energies (22 atoms, 3×3×3 k-mesh, bands at 1 k-point): 10 s on 4 vCPUs (AMD EPYC).", "HSE06 single point with band energies (22 atoms, 3×3×3 k-mesh, bands at 2 k-points): 26 s on 16 vCPUs (AMD EPYC).", "HSE06 single point, 2 runs (cell with vacuum): 29 min (88 atoms, 2 k-points) and 2.0 h (66 atoms, 6 k-points) on 16 vCPUs (AMD EPYC).", "Together these used 67 vCPU-hours.", "These runs were for 8 cuts of its faces together."]}}